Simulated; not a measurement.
{"material": "amorphous Si₅₀Y₂₆Sc₂₄ oxide", "family": "silicate, aluminate and oxynitride glasses", "design": {"Al": 0, "Mg": 0, "Sr": 0, "La": 0, "Y": 26, "Sc": 24, "Ta": 0, "Ti": 0, "nitrogen": 0}, "nominal_atomic_percent": {"Si": 18.18, "Y": 9.46, "Sc": 8.73, "O": 63.64}, "method": "A learned potential (a NEP fitted to r²SCAN) cooled 16 melts of about 400 atoms from 3800 K at 7 K/ps in LAMMPS. Anions were kept from pairing in the melts, and any percentage of N in the name is of the anions. The densities and neighbours are the potential's, at 300 K, over the 16 that stayed amorphous. The mean coordination counts the anions around a cation, which lie within 2.75 Å of Sc, 2.1 Å of Si and 3 Å of Y. The neighbours are counted in the same way. The rest are means over small cells, which the potential quenched faster. r²SCAN in the DFT code relaxed the atoms without spin, in a cell whose volume the potential had set, and HSE06 was run on the result. A gap lies between a cell's highest filled and lowest empty levels at Γ, so tail and defect states count. The formation energy is from the elements' crystals and O₂ and N₂ molecules, with no correction. The quench is many orders of magnitude faster than any real melt's, and the glass has no hydrogen or pores, so a deposited film may be denser or lighter. This composition may crystallise or unmix when it is really melted.", "check_against_measurements": {"summary": "This method's density was compared with 56 measurements on bulk silicate, aluminate and oxynitride glasses, of which 23 were new after the potential's last refit. It was 4% low on average and 11% low at worst, in the only glass with Ta, and a change between two glasses was off by 3.7% (root mean square). Only one glass had Ti, and every one with nitrogen also had Mg, Sr, Sc, Y or La. The number density is the same quantity over the known mean mass, so it has the same errors. No deposited film was compared, and nor was any gap, formation energy or coordination number.", "properties": {"density": {"bar": "met", "least_change_taken_as_resolved": "8%"}, "number density": {"bar": "met", "least_change_taken_as_resolved": "8%"}}}, "density_g_per_cm3": {"mean": 3.447, "standard_error": 0.013}, "atoms_per_nm3": {"mean": 75.169, "standard_error": 0.235}, "mean_coordination": {"mean": 5.122, "standard_error": 0.016}, "formation_energy_ev_per_atom": {"mean": -3.32, "standard_error": 0.003}, "r2scan_gap_ev": {"mean": 4.523, "standard_error": 0.109}, "hse06_gap_ev": {"mean": 5.789, "standard_error": 0.106}, "each_glass_density_g_per_cm3": [3.428, 3.346, 3.41, 3.418, 3.515, 3.433, 3.429, 3.43, 3.467, 3.412, 3.449, 3.463, 3.464, 3.576, 3.432, 3.472], "neighbours": {"Sc": {"O": {"number": 5.754, "distance_angstrom": 2.156}}, "Si": {"O": {"number": 4.005, "distance_angstrom": 1.636}}, "Y": {"O": {"number": 6.689, "distance_angstrom": 2.375}}}, "small_cells": {"asked": 6, "relaxed": 6, "with_hse06": 6, "whose_relaxation_ended_early": 0, "with_crystalline_order": 0}, "run_times": ["a learned potential's quench at 7 K/ps in LAMMPS, 4 melts to a run, 4 runs (399 to 401 atoms): 4,276 to 5,055 s each on 4 vCPUs (AMD EPYC).", "a learned potential's quench of 6 small cells in LAMMPS (80 atoms): 306 s on 4 vCPUs (AMD EPYC).", "r²SCAN relaxation, 6 runs (77 to 80 atoms): 35 to 67 s each on 16 vCPUs (AMD EPYC).", "r²SCAN single point, 6 runs (77 to 80 atoms): 6 to 12 s each on 16 vCPUs (AMD EPYC, Intel Xeon).", "HSE06 single point, 6 runs (77 to 80 atoms): 19 to 22 s each on 16 vCPUs (AMD EPYC)."]}